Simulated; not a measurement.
{"formula": "CaMn(SO4)2", "space_group": "C2/m", "property": "quasiparticle band gap", "method": {"name": "G₀W₀ from r²SCAN, without phonons or spin–orbit coupling, but for the values that name the coupling", "program": "VASP 6.6.1", "known_error": "In our tests on 16 magnetic insulators of 3d metals, G₀W₀ from r²SCAN missed the measured gap, mostly an optical one, by 0.35 eV on average and by 1.1 at worst, and was usually too narrow."}, "notes": ["The d orbitals of Mn are filled as in the ground state, but neither r²SCAN nor G₀W₀ has a U.", "Whether the gap is direct is judged in the zone of the magnetic cell, which is twice as large as the crystal's primitive cell and folds its bands.", "Excitations within a partly filled d shell can absorb light far below this gap.", "VASP gives the quasiparticle levels, in the ground state's magnetic order, and our own scripts extrapolate them in k-points and basis and interpolate them between k-points.", "The remaining notes are on the crystal's structure and ground state.", "r²SCAN+U can choose the wrong magnetic order, or give one to a crystal that really has none."], "structure": {"cell": {"a": 8.132, "b": 5.306, "c": 7.2, "beta": 91.75}, "sites": [["Ca", "2a", 0, 0, 0], ["Mn", "2c", 0, 0, 0.5], ["S", "4i", 0.362, 0, 0.7372], ["O", "4i", 0.2527, 0, 0.5727], ["O", "4i", 0.2753, 0, 0.9131], ["O", "8j", 0.0311, 0.2706, 0.2666]], "relaxed_in": "r²SCAN+U (U = 1.7 eV on Mn)", "starting_structure": "a calculated one, made by putting other elements into a structure from the Materials Project or the Crystallography Open Database and relaxing it with the learned potential PET-OMat"}, "values": {"band_gap_eV": 7.44, "gap_type": "indirect, but nearly direct", "least_direct_gap_eV": 7.59, "numerical_error_eV": 0.17, "band_gap_with_spin_orbit_eV": 7.44, "band_gap_in_r²SCAN_eV": 3.87, "quasiparticle_weight_at_valence_top": 0.79, "quasiparticle_weight_at_conduction_bottom": 0.86}, "ground_state": {"method": "r²SCAN+U", "program": "our DFT code", "energy_above_hull_meV_per_atom": 18, "band_gap_eV": 5.05, "magnetic_order": "antiferromagnetic"}, "notes_on_the_results": {"notes": ["In r²SCAN+U the conduction-band bottom lies elsewhere.", "By their charge within the atoms' spheres, the states at the top are 66% Mn d and 24% O p, and those at the bottom 19% O s. At the bottom, most of the charge lies between the spheres. At the k-points that were calculated, the lowest empty level with 35% or more of its charge in d orbitals lies 0.52 eV above the bottom. It has 75% in them, with most on Mn. In r²SCAN a d level is the lowest. In these runs r²SCAN's own gap is 3.87 eV, and these two states lie 4.58 eV apart in it. The electrons' permittivity ε∞, in the RPA on r²SCAN's orbitals, is 2.5 on the finest mesh. The quasiparticles' weights Z are 0.79 at the top and 0.86 at the bottom.", "Convergence: meshes of 8 and 12 k-points, with the screening and the empty bands cut off at 100 eV, put the two edge states 7.19 eV apart. Extrapolating the mesh changes that by −0.01 eV, and extrapolating the basis by +0.25 eV. These steps are numerical, and only their sum is G₀W₀'s gap. The basis's effect was found on a coarse mesh, in the chemical cell with parallel spins, with cutoffs of up to 360 eV, and carried to these states by a fit on their orbitals. The gap's numerical error is about ±0.17 eV, mostly from the basis.", "With spin–orbit coupling and the spins along c, the gap is 7.44 eV and the lowest empty d level lies 0.51 eV above the bottom. The shifts are those of like states in self-consistent r²SCAN+U, at the edges' k-points and others near them in energy. That run has a U of 4 eV, starts from the collinear filling of the d orbitals, and tries no other."]}, "run_times": {"this_property": ["Our DFT code, r²SCAN+U single point with band energies (24 atoms, 150 k-points, bands at 5 k-points, spin-polarised): 28 s on 16 vCPUs (Intel Xeon)."]}}